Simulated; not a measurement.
{"material": "amorphous Ga₂Si₂O₇ on InGaAs₂", "family": "amorphous insulators on silicon, germanium and other cubic channels", "design": {"channel": "InGaAs2", "host": "Si", "guest": "Ga", "share": 0.5, "nitrogen": 0}, "what": "one periodic stack of amorphous Ga₂Si₂O₇ and InGaAs₂(001), with two interfaces", "formula": "Ga54In24As40O117Si30", "method": "A stack is periodic, with two abrupt interfaces on InGaAs₂(001), and has no native oxide, interlayer, hydrogen or fixed charge. Both of the channel's faces end in Ga and In. The insulator has just enough extra anions to take the electrons of the faces' cut bonds. The channel is an unstrained, ordered cell of eight atoms, and not a random alloy. The insulator was melted and quenched between the faces by the learned potential PET-MAD, with every mass set to 25 u, under restraints that keep the channel whole, its back bonds free of anions, the anions apart and the film unpolarised. Then r²SCAN relaxed it for up to about eight steps at one k-point, with the channel's inner planes held, and lined up the two sides by the potentials at their atoms. The insulator's edges are medians over 6 cells of the glass alone, which PET-MAD quenched and r²SCAN relaxed. They are from PBE0 with 1/ε∞ of exact exchange, in one snapshot of PET-MAD's zero-point and 300 K vibrations. The channel's edges are HSE06's at r²SCAN's lattice, with the valence edge raised as spin–orbit coupling raises r²SCAN's. The code is our DFT code, but for the channel's lattice and spin–orbit shift and the glass's ε∞, which are VASP's.", "check_against_measurements": {"summary": "This method failed its check, against internal photoemission from one group on 12 channels and photoemission from seven groups on silicon. Between channels, a change in the insulator's conduction edge over the channel's valence edge was 0.68 eV off (root mean square), where 0.5 was allowed and predicting no change gives 0.70. A change of insulator was 0.69 eV off for electrons, against 0.64, and 0.87 for holes, against 0.92. Without silica, both were about twice as far off as predicting no change. Against internal photoemission, the conduction edges of insulators other than silica lay 0.5 eV too low on silicon, on average, and 0.5 eV too high on germanium. Barriers for holes were 0.7 eV too high on average, and Al₂O₃'s and HfO₂'s on silicon 0.9 to 2.3 eV too high. Nine of the alloy channels weren't compared, SiGe among them. The channel's gap, which the barrier for electrons subtracts, is unchecked, as are the density, the permittivity and the bonds.", "properties": {}}, "caveats": ["The potential feels no long-range field, and it sets where the ions near the interface end up, and so the interface's dipole. Melting eight pairs again in r²SCAN moved their mean barriers by up to 0.7 eV, and the standard errors leave that out.", "A stack has a gap if r²SCAN gives it over 0.3 eV at its one k-point. The others are averaged in, and the mean is unsound if they are the majority.", "By our own rule, a cell is partly crystallised if its cations' strongest Bragg peak is over half a perfect crystal's. Glassy ones have 0.15 to 0.4 of it, and some lie between.", "The hybrid's gaps of these glasses can miss those of real films by about 2 eV either way. Silica's is 9.9 eV against a measured 8.9 (Afanas'ev and Stesmans, 2000)."], "this_stack": {"electron_barrier_ev": 3.331, "hole_barrier_ev": 2.986, "r2scan_gap_at_one_k_point_ev": 1.343}, "mean_of_all_stacks": {"electron_barrier_ev": 2.518, "hole_barrier_ev": 3.799, "percent_with_a_gap": 100.0}, "partly_crystallised": false, "strongest_bragg_peak_of_the_cations": 0.244, "mean_atom_of_the_channel_faces": {"bonds_to_insulator_anions": 2.188, "bonds_to_insulator_cations": 0.562, "bonds_along_the_face": 0.0, "share_with_under_four_bonds": 0.062}, "largest_force_left_ev_angstrom": 0.084, "quench_ps": 13.8, "structure_from_learned_potential": {"lattice_angstrom": [[11.782, 0.0, 0.0], [0.0, 11.782, 0.0], [0.0, 0.0, 33.76]], "sites_fractional": [["Ga", 0.0189, 0.0435, 0.4408], ["In", 0.2736, 0.2567, 0.4305], ["Ga", 0.0028, 0.5003, 0.4397], ["In", 0.2989, 0.7994, 0.4464], ["Ga", 0.5347, 0.0167, 0.4458], ["In", 0.7801, 0.2828, 0.4342], ["Ga", 0.4772, 0.5117, 0.4349], ["In", 0.7567, 0.735, 0.4315], ["As", 0.1172, 0.3754, 0.3942], ["As", 0.4097, 0.1223, 0.3933], ["As", 0.126, 0.89, 0.4023], ["As", 0.3822, 0.6502, 0.3934], ["As", 0.619, 0.3922, 0.3941], ["As", 0.8927, 0.1375, 0.3919], ["As", 0.6152, 0.8698, 0.3944], ["As", 0.9048, 0.6268, 0.3915], ["Ga", 0.0056, 0.2571, 0.348], ["In", 0.2574, 0.0051, 0.3515], ["Ga", 0.0122, 0.7609, 0.3507], ["In", 0.251, 0.5062, 0.3511], ["Ga", 0.5075, 0.258, 0.3497], ["In", 0.7499, 0.0, 0.3512], ["Ga", 0.5057, 0.7554, 0.3479], ["In", 0.7567, 0.5071, 0.3489], ["As", 0.1151, 0.125, 0.3054], ["As", 0.385, 0.375, 0.3054], ["As", 0.1151, 0.625, 0.3054], ["As", 0.385, 0.875, 0.3054], ["As", 0.6151, 0.125, 0.3054], ["As", 0.885, 0.375, 0.3054], ["As", 0.6151, 0.625, 0.3054], ["As", 0.885, 0.875, 0.3054], ["Ga", 0.0, 0.0, 0.2617], ["In", 0.25, 0.25, 0.2617], ["Ga", 0.0, 0.5, 0.2617], ["In", 0.25, 0.75, 0.2617], ["Ga", 0.5, 0.0, 0.2617], ["In", 0.75, 0.25, 0.2617], ["Ga", 0.5, 0.5, 0.2617], ["In", 0.75, 0.75, 0.2617], ["As", 0.1151, 0.375, 0.2181], ["As", 0.385, 0.125, 0.2181], ["As", 0.1151, 0.875, 0.2181], ["As", 0.385, 0.625, 0.2181], ["As", 0.6151, 0.375, 0.2181], ["As", 0.885, 0.125, 0.2181], ["As", 0.6151, 0.875, 0.2181], ["As", 0.885, 0.625, 0.2181], ["Ga", 0.0, 0.25, 0.1745], ["In", 0.25, 0.0, 0.1745], ["Ga", 0.0, 0.75, 0.1745], ["In", 0.25, 0.5, 0.1745], ["Ga", 0.5, 0.25, 0.1745], ["In", 0.75, 0.0, 0.1745], ["Ga", 0.5, 0.75, 0.1745], ["In", 0.75, 0.5, 0.1745], ["As", 0.1151, 0.125, 0.1309], ["As", 0.385, 0.375, 0.1309], ["As", 0.1151, 0.625, 0.1309], ["As", 0.385, 0.875, 0.1309], ["As", 0.6151, 0.125, 0.1309], ["As", 0.885, 0.375, 0.1309], ["As", 0.6151, 0.625, 0.1309], ["As", 0.885, 0.875, 0.1309], ["Ga", 0.0018, 0.9933, 0.0889], ["In", 0.2433, 0.2577, 0.0875], ["Ga", 0.9983, 0.4969, 0.0893], ["In", 0.2495, 0.752, 0.0871], ["Ga", 0.4991, 0.9978, 0.0905], ["In", 0.7483, 0.2537, 0.0889], ["Ga", 0.5019, 0.5004, 0.0876], ["In", 0.7425, 0.7563, 0.0871], ["As", 0.0988, 0.3709, 0.0426], ["As", 0.3855, 0.124, 0.0507], ["As", 0.1132, 0.8729, 0.0418], ["As", 0.3723, 0.6226, 0.0408], ["As", 0.637, 0.3985, 0.0471], ["As", 0.882, 0.1158, 0.0487], ["As", 0.6008, 0.8796, 0.0431], ["As", 0.8899, 0.6306, 0.0498], ["Ga", 0.9859, 0.2315, 0.0013], ["In", 0.2304, 0.0309, 0.008], ["Ga", 0.0046, 0.7335, 0.0011], ["In", 0.206, 0.5214, 0.001], ["Ga", 0.5137, 0.2595, 0.019], ["In", 0.73, 0.0227, 0.0047], ["Ga", 0.4778, 0.7571, 0.9998], ["In", 0.7863, 0.5193, 0.9964], ["O", 0.4463, 0.9435, 0.6373], ["O", 0.317, 0.3416, 0.6652], ["Ga", 0.5786, 0.5731, 0.8444], ["O", 0.923, 0.7623, 0.7844], ["O", 0.4242, 0.8073, 0.821], ["O", 0.4176, 0.19, 0.6152], ["O", 0.4896, 0.2479, 0.8478], ["O", 0.7043, 0.4119, 0.9554], ["O", 0.633, 0.9868, 0.597], ["O", 0.451, 0.0867, 0.7757], ["O", 0.406, 0.1637, 0.6928], ["O", 0.4601, 0.9841, 0.5549], ["O", 0.9382, 0.455, 0.9661], ["Ga", 0.385, 0.0299, 0.5111], ["Si", 0.6631, 0.6233, 0.7553], ["O", 0.4146, 0.9402, 0.7137], ["O", 0.942, 0.6732, 0.907], ["O", 0.4075, 0.9308, 0.4681], ["O", 0.0462, 0.0131, 0.6254], ["O", 0.1685, 0.4027, 0.6029], ["O", 0.093, 0.6305, 0.9717], ["Ga", 0.8998, 0.5975, 0.784], ["O", 0.8094, 0.2515, 0.7344], ["Si", 0.1805, 0.1756, 0.5072], ["Si", 0.3375, 0.4611, 0.8228], ["O", 0.3175, 0.4248, 0.8669], ["O", 0.5073, 0.581, 0.657], ["O", 0.0767, 0.043, 0.7014], ["Ga", 0.5872, 0.2308, 0.5152], ["O", 0.0943, 0.4713, 0.891], ["O", 0.6969, 0.3139, 0.4878], ["Si", 0.143, 0.0304, 0.6602], ["Ga", 0.3693, 0.4081, 0.5016], ["O", 0.0517, 0.591, 0.6145], ["O", 0.84, 0.0907, 0.595], ["Si", 0.1734, 0.6687, 0.802], ["Ga", 0.5339, 0.1949, 0.8001], ["O", 0.8856, 0.7881, 0.9723], ["Si", 0.9959, 0.0673, 0.8624], ["O", 0.9413, 0.6062, 0.7291], ["Ga", 0.7488, 0.1159, 0.7497], ["O", 0.9119, 0.1753, 0.8584], ["Ga", 0.8413, 0.3513, 0.9372], ["O", 0.2338, 0.4799, 0.5225], ["Si", 0.1586, 0.0444, 0.7944], ["Si", 0.1816, 0.6047, 0.5071], ["O", 0.9023, 0.4602, 0.8187], ["O", 0.4969, 0.3548, 0.5346], ["O", 0.881, 0.8768, 0.6047], ["Ga", 0.9278, 0.9145, 0.796], ["Ga", 0.5366, 0.2218, 0.7085], ["O", 0.9295, 0.9548, 0.8476], ["O", 0.1049, 0.6601, 0.5419], ["O", 0.3962, 0.3413, 0.9985], ["O", 0.2824, 0.2649, 0.4943], ["O", 0.3286, 0.3571, 0.7898], ["O", 0.9462, 0.816, 0.7013], ["Si", 0.7988, 0.4344, 0.8509], ["O", 0.6079, 0.1628, 0.988], ["Si", 0.4084, 0.4076, 0.9568], ["O", 0.1702, 0.5042, 0.6742], ["O", 0.1051, 0.1429, 0.9808], ["Si", 0.0064, 0.5998, 0.569], ["O", 0.1645, 0.7136, 0.7573], ["Ga", 0.4407, 0.6656, 0.5282], ["O", 0.5643, 0.8948, 0.7671], ["O", 0.4242, 0.7194, 0.7492], ["O", 0.7773, 0.8281, 0.485], ["O", 0.9128, 0.0051, 0.4773], ["Si", 0.524, 0.7661, 0.9212], ["O", 0.3143, 0.9287, 0.8735], ["O", 0.0957, 0.2424, 0.536], ["O", 0.2342, 0.9247, 0.6642], ["O", 0.3827, 0.7521, 0.6686], ["Si", 0.5028, 0.0, 0.7436], ["O", 0.2661, 0.5682, 0.8082], ["O", 0.7529, 0.6236, 0.9429], ["Ga", 0.8346, 0.6803, 0.6935], ["O", 0.7089, 0.0313, 0.8674], ["O", 0.7552, 0.5391, 0.7732], ["O", 0.5391, 0.6547, 0.8926], ["O", 0.3808, 0.3936, 0.4465], ["O", 0.2902, 0.6942, 0.5003], ["Ga", 0.4155, 0.6536, 0.6179], ["O", 0.7513, 0.9924, 0.5323], ["Ga", 0.4821, 0.0558, 0.6037], ["Ga", 0.7557, 0.3687, 0.7091], ["O", 0.5693, 0.4393, 0.8849], ["Si", 0.7846, 0.9686, 0.4868], ["Si", 0.6944, 0.9382, 0.9], ["O", 0.8529, 0.0189, 0.6674], ["O", 0.1973, 0.1645, 0.7738], ["O", 0.0547, 0.602, 0.8136], ["O", 0.063, 0.9644, 0.7746], ["Ga", 0.7571, 0.4631, 0.4964], ["Si", 0.1698, 0.5235, 0.6258], ["O", 0.6873, 0.0178, 0.9424], ["Si", 0.3672, 0.8923, 0.671], ["O", 0.8789, 0.2247, 0.9632], ["O", 0.7024, 0.7665, 0.5724], ["O", 0.4932, 0.5137, 0.9595], ["Ga", 0.6199, 0.4709, 0.6533], ["O", 0.0384, 0.058, 0.9091], ["O", 0.8738, 0.4205, 0.8911], ["Si", 0.2013, 0.3006, 0.7764], ["O", 0.3571, 0.4959, 0.7202], ["Si", 0.3031, 0.8689, 0.8316], ["O", 0.1079, 0.5849, 0.4674], ["O", 0.7091, 0.7153, 0.7249], ["O", 0.7563, 0.4991, 0.6816], ["Si", 0.5654, 0.4539, 0.5629], ["O", 0.556, 0.7712, 0.5161], ["Ga", 0.0062, 0.5496, 0.9289], ["O", 0.4956, 0.1293, 0.4879], ["Ga", 0.1129, 0.384, 0.554], ["Ga", 0.0489, 0.4592, 0.8376], ["Ga", 0.9408, 0.9748, 0.7087], ["O", 0.4039, 0.8146, 0.9433], ["O", 0.6909, 0.0305, 0.4585], ["O", 0.7365, 0.6142, 0.479], ["O", 0.2175, 0.1432, 0.65], ["Ga", 0.4663, 0.4393, 0.757], ["O", 0.4331, 0.3123, 0.923], ["O", 0.2697, 0.9642, 0.7995], ["O", 0.726, 0.3206, 0.8444], ["O", 0.563, 0.5462, 0.7349], ["O", 0.4709, 0.554, 0.5683], ["O", 0.5993, 0.6864, 0.796], ["O", 0.8921, 0.6762, 0.5689], ["O", 0.7799, 0.8342, 0.9071], ["O", 0.8798, 0.4218, 0.4632], ["O", 0.4711, 0.4957, 0.8126], ["O", 0.8496, 0.9983, 0.7547], ["O", 0.6528, 0.1792, 0.5602], ["O", 0.6087, 0.0811, 0.7226], ["Si", 0.5306, 0.3068, 0.8877], ["Ga", 0.3674, 0.9598, 0.9204], ["Ga", 0.7039, 0.7166, 0.519], ["O", 0.2416, 0.064, 0.5248], ["Ga", 0.7632, 0.1667, 0.8456], ["O", 0.1833, 0.2329, 0.9138], ["O", 0.5692, 0.8773, 0.8975], ["Ga", 0.4387, 0.6389, 0.7036], ["O", 0.6796, 0.5022, 0.5411], ["O", 0.6172, 0.332, 0.6839], ["Si", 0.7233, 0.0668, 0.5713], ["O", 0.1869, 0.3538, 0.7324], ["O", 0.4648, 0.5464, 0.4894], ["O", 0.6028, 0.408, 0.6054], ["O", 0.9865, 0.4755, 0.5492], ["O", 0.2062, 0.7692, 0.8327], ["O", 0.6226, 0.2197, 0.9103], ["O", 0.6836, 0.1406, 0.799], ["Si", 0.8204, 0.756, 0.6002], ["Si", 0.9077, 0.0014, 0.6241], ["O", 0.5361, 0.3013, 0.7577], ["O", 0.239, 0.0228, 0.9453], ["O", 0.5868, 0.7357, 0.9628], ["O", 0.1229, 0.3485, 0.8116], ["O", 0.7964, 0.6966, 0.6417], ["Ga", 0.6227, 0.5292, 0.9279], ["Ga", 0.5558, 0.8573, 0.5671], ["Si", 0.3374, 0.2078, 0.654], ["Si", 0.5876, 0.1223, 0.942], ["Si", 0.2544, 0.4209, 0.6976], ["Ga", 0.2167, 0.3774, 0.9031], ["O", 0.2749, 0.6004, 0.6141], ["O", 0.4665, 0.0664, 0.9369], ["O", 0.2756, 0.4508, 0.9485], ["O", 0.1132, 0.0845, 0.838], ["Ga", 0.0254, 0.7411, 0.7386], ["O", 0.1243, 0.1423, 0.4635], ["Si", 0.1392, 0.1185, 0.9332], ["O", 0.7283, 0.5533, 0.8534], ["Si", 0.4985, 0.7815, 0.7818], ["Si", 0.8392, 0.7304, 0.9311], ["O", 0.4369, 0.7593, 0.5789]]}, "structure_after_r2scan": {"lattice_angstrom": [[11.782, 0.0, 0.0], [0.0, 11.782, 0.0], [0.0, 0.0, 33.76]], "sites_fractional": [["Ga", 0.0131, 0.0367, 0.4377], ["In", 0.2682, 0.2509, 0.4272], ["Ga", 0.9967, 0.4964, 0.4372], ["In", 0.2946, 0.7924, 0.4443], ["Ga", 0.5293, 0.0114, 0.4441], ["In", 0.7777, 0.2757, 0.4328], ["Ga", 0.4732, 0.5048, 0.4327], ["In", 0.7505, 0.7264, 0.4299], ["As", 0.1118, 0.3711, 0.3927], ["As", 0.4087, 0.1196, 0.3915], ["As", 0.1221, 0.8828, 0.401], ["As", 0.38, 0.6465, 0.3918], ["As", 0.6162, 0.3854, 0.3935], ["As", 0.889, 0.1336, 0.3897], ["As", 0.6108, 0.8634, 0.3934], ["As", 0.9022, 0.6257, 0.3897], ["Ga", 0.0027, 0.2541, 0.347], ["In", 0.2546, 0.0018, 0.3518], ["Ga", 0.0116, 0.7602, 0.35], ["In", 0.2481, 0.5032, 0.3513], ["Ga", 0.5056, 0.2561, 0.3489], ["In", 0.7462, 0.9958, 0.3513], ["Ga", 0.5023, 0.7518, 0.3468], ["In", 0.7535, 0.504, 0.3492], ["As", 0.1151, 0.125, 0.3054], ["As", 0.385, 0.375, 0.3054], ["As", 0.1151, 0.625, 0.3054], ["As", 0.385, 0.875, 0.3054], ["As", 0.6151, 0.125, 0.3054], ["As", 0.885, 0.375, 0.3054], ["As", 0.6151, 0.625, 0.3054], ["As", 0.885, 0.875, 0.3054], ["Ga", 0.0, 0.0, 0.2617], ["In", 0.25, 0.25, 0.2617], ["Ga", 0.0, 0.5, 0.2617], ["In", 0.25, 0.75, 0.2617], ["Ga", 0.5, 0.0, 0.2617], ["In", 0.75, 0.25, 0.2617], ["Ga", 0.5, 0.5, 0.2617], ["In", 0.75, 0.75, 0.2617], ["As", 0.1151, 0.375, 0.2181], ["As", 0.385, 0.125, 0.2181], ["As", 0.1151, 0.875, 0.2181], ["As", 0.385, 0.625, 0.2181], ["As", 0.6151, 0.375, 0.2181], ["As", 0.885, 0.125, 0.2181], ["As", 0.6151, 0.875, 0.2181], ["As", 0.885, 0.625, 0.2181], ["Ga", 0.0, 0.25, 0.1745], ["In", 0.25, 0.0, 0.1745], ["Ga", 0.0, 0.75, 0.1745], ["In", 0.25, 0.5, 0.1745], ["Ga", 0.5, 0.25, 0.1745], ["In", 0.75, 0.0, 0.1745], ["Ga", 0.5, 0.75, 0.1745], ["In", 0.75, 0.5, 0.1745], ["As", 0.1151, 0.125, 0.1309], ["As", 0.385, 0.375, 0.1309], ["As", 0.1151, 0.625, 0.1309], ["As", 0.385, 0.875, 0.1309], ["As", 0.6151, 0.125, 0.1309], ["As", 0.885, 0.375, 0.1309], ["As", 0.6151, 0.625, 0.1309], ["As", 0.885, 0.875, 0.1309], ["Ga", 0.005, 0.9893, 0.0877], ["In", 0.2461, 0.2531, 0.0861], ["Ga", 0.0007, 0.4932, 0.0878], ["In", 0.251, 0.7503, 0.0859], ["Ga", 0.5043, 0.9914, 0.0882], ["In", 0.7478, 0.2539, 0.0889], ["Ga", 0.5018, 0.4979, 0.0871], ["In", 0.7465, 0.7547, 0.0861], ["As", 0.1004, 0.366, 0.0399], ["As", 0.379, 0.1111, 0.0477], ["As", 0.1104, 0.8663, 0.0383], ["As", 0.3766, 0.6184, 0.0399], ["As", 0.6287, 0.3874, 0.0441], ["As", 0.8844, 0.1177, 0.0485], ["As", 0.6268, 0.892, 0.0393], ["As", 0.8842, 0.618, 0.0471], ["Ga", 0.9798, 0.2288, 0.9971], ["In", 0.2238, 0.0249, 0.0006], ["Ga", 0.9981, 0.721, 0.9985], ["In", 0.2093, 0.5177, 0.9981], ["Ga", 0.5034, 0.2468, 0.0153], ["In", 0.7506, 0.0603, 0.9914], ["Ga", 0.5071, 0.7509, 0.0075], ["In", 0.7762, 0.5028, 0.9933], ["O", 0.435, 0.9256, 0.6329], ["O", 0.297, 0.3281, 0.6592], ["Ga", 0.5621, 0.5485, 0.8411], ["O", 0.9007, 0.7386, 0.7779], ["O", 0.4068, 0.7929, 0.8146], ["O", 0.4112, 0.1794, 0.6115], ["O", 0.4687, 0.2345, 0.8425], ["O", 0.6911, 0.3993, 0.9509], ["O", 0.6213, 0.9769, 0.5934], ["O", 0.4353, 0.0647, 0.7714], ["O", 0.3887, 0.1525, 0.6886], ["O", 0.4465, 0.9724, 0.5521], ["O", 0.9251, 0.4288, 0.9611], ["Ga", 0.3764, 0.0237, 0.5085], ["Si", 0.6429, 0.5986, 0.7502], ["O", 0.4008, 0.9229, 0.7088], ["O", 0.9195, 0.6458, 0.9049], ["O", 0.3986, 0.9268, 0.4646], ["O", 0.0338, 0.9983, 0.6216], ["O", 0.1484, 0.3909, 0.5973], ["O", 0.0833, 0.6135, 0.9687], ["Ga", 0.8843, 0.5751, 0.7781], ["O", 0.7845, 0.2398, 0.7322], ["Si", 0.1722, 0.1697, 0.5027], ["Si", 0.3196, 0.4456, 0.8182], ["O", 0.3015, 0.4094, 0.8622], ["O", 0.4936, 0.5645, 0.6525], ["O", 0.0723, 0.0429, 0.6964], ["Ga", 0.5817, 0.2231, 0.5127], ["O", 0.0771, 0.4545, 0.8872], ["O", 0.6919, 0.3068, 0.4854], ["Si", 0.1332, 0.0185, 0.6551], ["Ga", 0.3606, 0.4016, 0.4983], ["O", 0.0382, 0.5818, 0.6084], ["O", 0.8288, 0.0796, 0.5942], ["Si", 0.155, 0.6523, 0.7972], ["Ga", 0.5164, 0.1735, 0.7963], ["O", 0.881, 0.774, 0.9688], ["Si", 0.9822, 0.045, 0.8544], ["O", 0.9233, 0.5842, 0.7229], ["Ga", 0.7332, 0.0989, 0.7444], ["O", 0.8994, 0.1526, 0.8474], ["Ga", 0.8218, 0.3317, 0.9322], ["O", 0.2228, 0.4726, 0.518], ["Si", 0.1399, 0.0256, 0.785], ["Si", 0.1746, 0.599, 0.5033], ["O", 0.8864, 0.4392, 0.8123], ["O", 0.4885, 0.3456, 0.5303], ["O", 0.8635, 0.8661, 0.6041], ["Ga", 0.9063, 0.8918, 0.7898], ["Ga", 0.5214, 0.2045, 0.7052], ["O", 0.9197, 0.9286, 0.8415], ["O", 0.0943, 0.6555, 0.5367], ["O", 0.3854, 0.3266, 0.9942], ["O", 0.2756, 0.2585, 0.4908], ["O", 0.309, 0.3433, 0.7842], ["O", 0.9506, 0.8112, 0.6952], ["Si", 0.7813, 0.4093, 0.8438], ["O", 0.5903, 0.1524, 0.9805], ["Si", 0.3945, 0.3917, 0.9525], ["O", 0.1521, 0.4913, 0.6686], ["O", 0.0898, 0.134, 0.9736], ["Si", 0.9943, 0.5956, 0.5632], ["O", 0.1435, 0.6893, 0.7519], ["Ga", 0.434, 0.6564, 0.5254], ["O", 0.5516, 0.8734, 0.7613], ["O", 0.4094, 0.7001, 0.7442], ["O", 0.77, 0.8223, 0.4823], ["O", 0.9071, 0.9983, 0.4741], ["Si", 0.4981, 0.7535, 0.9127], ["O", 0.2943, 0.9421, 0.859], ["O", 0.0804, 0.2379, 0.5282], ["O", 0.2217, 0.9108, 0.6591], ["O", 0.3668, 0.735, 0.6636], ["Si", 0.4893, 0.9803, 0.7391], ["O", 0.2491, 0.5531, 0.8038], ["O", 0.73, 0.6172, 0.9443], ["Ga", 0.8056, 0.6281, 0.6868], ["O", 0.7043, 0.0113, 0.8626], ["O", 0.7366, 0.5017, 0.7615], ["O", 0.5341, 0.6354, 0.8885], ["O", 0.3717, 0.3902, 0.4425], ["O", 0.2844, 0.6869, 0.4972], ["Ga", 0.4018, 0.6391, 0.6138], ["O", 0.7466, 0.9845, 0.5301], ["Ga", 0.4707, 0.0424, 0.6013], ["Ga", 0.7274, 0.3703, 0.7163], ["O", 0.5592, 0.4203, 0.8806], ["Si", 0.7791, 0.9628, 0.4847], ["Si", 0.6835, 0.9195, 0.8952], ["O", 0.8471, 0.0107, 0.6673], ["O", 0.1785, 0.1496, 0.7671], ["O", 0.0371, 0.5847, 0.8097], ["O", 0.0382, 0.9499, 0.7656], ["Ga", 0.7529, 0.4556, 0.4952], ["Si", 0.1542, 0.5115, 0.6203], ["O", 0.6701, 0.0024, 0.937], ["Si", 0.3533, 0.8755, 0.6664], ["O", 0.855, 0.2047, 0.9622], ["O", 0.6897, 0.7574, 0.5697], ["O", 0.4776, 0.4988, 0.955], ["Ga", 0.6023, 0.4493, 0.6501], ["O", 0.0212, 0.0448, 0.9018], ["O", 0.8533, 0.3889, 0.8843], ["Si", 0.1814, 0.2854, 0.7707], ["O", 0.3377, 0.4787, 0.7147], ["Si", 0.2849, 0.8583, 0.8221], ["O", 0.1052, 0.5826, 0.4622], ["O", 0.6927, 0.6877, 0.7196], ["O", 0.7411, 0.4797, 0.6772], ["Si", 0.5558, 0.442, 0.5599], ["O", 0.5474, 0.764, 0.5125], ["Ga", 0.9988, 0.533, 0.9274], ["O", 0.4893, 0.1214, 0.4858], ["Ga", 0.096, 0.3776, 0.5481], ["Ga", 0.0312, 0.4425, 0.8338], ["Ga", 0.9423, 0.9636, 0.7077], ["O", 0.3679, 0.7913, 0.9181], ["O", 0.6861, 0.0263, 0.4562], ["O", 0.7285, 0.6064, 0.4772], ["O", 0.2092, 0.1268, 0.6409], ["Ga", 0.4433, 0.4178, 0.7526], ["O", 0.4169, 0.2973, 0.9181], ["O", 0.2474, 0.9393, 0.7857], ["O", 0.7079, 0.2975, 0.8354], ["O", 0.5418, 0.5229, 0.7301], ["O", 0.4612, 0.5417, 0.5648], ["O", 0.5851, 0.6641, 0.7904], ["O", 0.8809, 0.6734, 0.5633], ["O", 0.7709, 0.8182, 0.9045], ["O", 0.8731, 0.4175, 0.4596], ["O", 0.4535, 0.4784, 0.8081], ["O", 0.8313, 0.9808, 0.7502], ["O", 0.6472, 0.1705, 0.5571], ["O", 0.5919, 0.0626, 0.7173], ["Si", 0.5133, 0.2893, 0.8827], ["Ga", 0.3431, 0.9428, 0.9082], ["Ga", 0.6961, 0.7119, 0.5164], ["O", 0.2321, 0.0585, 0.5207], ["Ga", 0.7488, 0.1447, 0.8383], ["O", 0.1667, 0.218, 0.9058], ["O", 0.5612, 0.8583, 0.8897], ["Ga", 0.421, 0.6197, 0.6988], ["O", 0.6713, 0.4907, 0.5392], ["O", 0.5985, 0.3233, 0.6843], ["Si", 0.7145, 0.0572, 0.5693], ["O", 0.1668, 0.3386, 0.7266], ["O", 0.4572, 0.5388, 0.4866], ["O", 0.5893, 0.3898, 0.6018], ["O", 0.9729, 0.4736, 0.5413], ["O", 0.1896, 0.7566, 0.8263], ["O", 0.603, 0.1982, 0.9037], ["O", 0.6631, 0.1142, 0.7937], ["Si", 0.8081, 0.7445, 0.5972], ["Si", 0.8952, 0.9897, 0.6236], ["O", 0.5169, 0.2819, 0.7547], ["O", 0.2213, 0.0086, 0.9378], ["O", 0.549, 0.7403, 0.9573], ["O", 0.1048, 0.3343, 0.8061], ["O", 0.7862, 0.6737, 0.6364], ["Ga", 0.6063, 0.5161, 0.9246], ["Ga", 0.5436, 0.8469, 0.5645], ["Si", 0.3247, 0.1954, 0.6488], ["Si", 0.5655, 0.1014, 0.9357], ["Si", 0.2347, 0.4061, 0.692], ["Ga", 0.2023, 0.3636, 0.899], ["O", 0.262, 0.5837, 0.6081], ["O", 0.4465, 0.0421, 0.9302], ["O", 0.2613, 0.4347, 0.9448], ["O", 0.0989, 0.0596, 0.8296], ["Ga", 0.0065, 0.7212, 0.7314], ["O", 0.1217, 0.1355, 0.458], ["Si", 0.1224, 0.1047, 0.926], ["O", 0.7138, 0.5301, 0.8431], ["Si", 0.4844, 0.7619, 0.7767], ["Si", 0.8251, 0.7147, 0.9296], ["O", 0.4262, 0.7464, 0.5752]]}, "definitions": "The barrier for holes is the channel's valence edge less the insulator's, and that for electrons is the insulator's conduction edge less the channel's. By our own rule, the glass's valence edge passes over one filled level for every 20 anions, which in oxides usually puts it 0.2 to 0.7 eV under the highest, and with nitrogen can put it further. Its conduction edge passes over up to as many empty levels that are spread over fewer than ten atoms.", "run_times": ["r²SCAN and HSE06 on the channel's crystal in our DFT code (8 atoms): 279 s on 16 vCPUs (AMD EPYC).", "melt, quench and vibrations of the glass with PET-MAD, 6 runs (121 atoms): 2,472 to 2,570 s each on 4 vCPUs (AMD EPYC).", "r²SCAN relaxation of the glass in our DFT code, 6 runs (121 atoms): 271 to 536 s each on 16 vCPUs (AMD EPYC, Intel Xeon).", "levels of the glass in our DFT code, once with HSE06 and twice with dielectric-dependent PBE0, 6 runs (121 atoms): 306 to 722 s each on 16 vCPUs (AMD EPYC).", "melt and quench of the insulator on the channel with PET-MAD, 10 runs (265 atoms): 557 to 1,673 s each on 16 vCPUs (AMD EPYC, Intel Xeon).", "r²SCAN relaxation of the stack in our DFT code, 10 runs (265 atoms): 270 to 821 s each on 16 vCPUs (AMD EPYC, Intel Xeon)."]}